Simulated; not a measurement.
{"formula": "Mg2ScMoO6", "space_group": "P1", "property": "Bader charges", "method": {"name": "r²SCAN+U (U = 2.7 eV on Mo), with Bader's analysis of the density", "program": "our DFT code", "known_error": "In our tests on over 100 crystals, our DFT code's and VASP's mean charges of an element differed by 0.01 e in the median, and by about 0.3 e at most, in perchlorates, where our DFT code's match a calculation with all the electrons."}, "notes": ["Sites are numbered by element in the order of the structure's list, and are given only where an element's atoms differ by 0.05 e or more.", "A Bader charge is not an oxidation state: in a salt it's usually smaller, and in an alloy it also counts how the atoms share the space.", "Our own script averages the atoms' charges, and gives any maximum of the density on a bond between two like atoms of a non-metal or metalloid to those atoms.", "The remaining notes are on the crystal's structure and ground state.", "The gap in r²SCAN+U may be too narrow, but a U on Mo or W can also open a gap in a crystal that is really a metal.", "r²SCAN+U can choose the wrong magnetic order, or give one to a crystal that really has none.", "A U can give moments to a compound with one d electron that really has none, as it does the metal SrVO₃, and VO₂, whose ions really pair."], "values": {"mean_charges_e": {"Mg": 1.76, "Sc": 2.1, "Mo": 2.67, "O": -1.38}, "charges_of_unlike_sites_e": {"O1": -1.41, "O2": -1.39, "O3": -1.41, "O4": -1.28, "O5": -1.42, "O6": -1.38}, "mean_basin_volumes_Å3": {"Mg": 4.7, "Sc": 8.4, "Mo": 9.4, "O": 13.6}}, "structure": {"cell": {"a": 5.16, "b": 5.182, "c": 5.53, "alpha": 62.11, "beta": 62.74, "gamma": 60.69}, "sites": [["Mg", "1a", 0, 0, 0], ["Mg", "1a", 0.4944, 0.5126, 0.5021], ["Sc", "1a", 0.7894, 0.7923, 0.6393], ["Mo", "1a", 0.2901, 0.306, 0.1204], ["O", "1a", 0.0919, 0.3983, 0.8323], ["O", "1a", 0.1786, 0.9259, 0.3203], ["O", "1a", 0.3876, 0.6948, 0.8248], ["O", "1a", 0.5521, 0.2087, 0.3146], ["O", "1a", 0.6764, 0.0984, 0.8289], ["O", "1a", 0.9053, 0.584, 0.3127]], "relaxed_in": "r²SCAN+U (U = 2.7 eV on Mo)", "starting_structure": "a calculated one from the Alexandria database"}, "ground_state": {"method": "r²SCAN+U", "program": "our DFT code", "energy_above_hull_meV_per_atom": 50, "magnetic_order": "antiferromagnetic"}, "run_times": {"this_property": ["Our DFT code, r²SCAN+U single point with Bader charges (20 atoms, 196 k-points, spin-polarised): 2.0 min on 16 vCPUs (AMD EPYC)."]}}